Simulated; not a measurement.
{"formula": "Ca2NiSn6", "space_group": "Amm2", "property": "surface energy and work function", "of": {"face": "(0 1 1)", "terminations": ["Sn, with Sn at 0.53 Å and Ni at 0.75 Å beneath it as cut", "Sn, with Ca at 0.53 Å and Sn at 1.01 Å beneath it as cut"]}, "method": {"name": "r²SCAN on a slab", "program": "dft", "known_error": "In our r²SCAN tests, work functions were 0.2 eV too low on average and up to 0.7 (37 faces of 16 crystals), and five elements' mean surface energies within 21% of measurement; compounds' are untested."}, "notes": ["The slab has no spin, so any moment that Ni would take up at the face is left out.", "The surface stress is rough: in our test on one face of a metal, it went from 0.8 to 1.9 N/m with the mesh and the thickness.", "The cut breaks 11.1 Ca–Sn (3.28 to 3.43 Å), 9.2 Sn–Sn (2.85 to 3.14 Å), 3.7 Ca–Ni (3.43 Å) and 1.8 Ni–Sn (2.54 Å) bonds per nm², for the two new faces together.", "The slab's two sides differ, so its energy and stress are their means, and any pair of numbers is in the order of the terminations.", "The slab is bare and stoichiometric. A learned potential (PET-OMat) chose its cut and starting positions, from which r²SCAN relaxed it, with its middle held. A reconstruction may have been missed, and no other thickness was tried.", "The values leave out spin–orbit coupling.", "The remaining notes are on the crystal's structure and ground state.", "r²SCAN puts grey tin, the reference for Sn, about 0.1 eV per atom too far below white tin, the metal (against the real difference in Mehl et al., arXiv:2010.07168). So a metal's formation energy can be about 0.1 eV too high for each Sn atom, as our fit to measured intermetallics also finds, with a wide scatter. That changes its energy above the hull only where elemental Sn is a competing phase."], "caution": "Some of these results are doubtful; see the notes after them.", "structure": {"cell": {"a": 4.456, "b": 4.415, "c": 23.9}, "sites": [["Ca", "2a", 0, 0, 0], ["Ca", "2a", 0, 0, 0.3387], ["Ni", "2b", 0.5, 0, 0.5576], ["Sn", "2a", 0, 0, 0.6097], ["Sn", "2a", 0, 0, 0.7307], ["Sn", "2b", 0.5, 0, 0.1102], ["Sn", "2b", 0.5, 0, 0.2319], ["Sn", "2b", 0.5, 0, 0.454], ["Sn", "2b", 0.5, 0, 0.8785]], "relaxed_in": "r²SCAN", "starting_structure": "a calculated one from the Alexandria database", "slab": {"atoms": 27, "thickness_A": 13.0, "surface_cell": {"a": 4.46, "b": 12.15, "gamma": 90.0}}}, "values": {"mean_surface_energy_J_per_m2": 0.68, "work_function_eV": [4.26, 4.2], "mean_tensile_surface_stress_averaged_over_directions_N_per_m": 1.0, "outer_atoms_move_out_from_slab_middle_A": [{"Sn": -0.51}, {"Sn": 0.17}]}, "ground_state": {"method": "r²SCAN", "program": "dft", "energy_above_hull_meV_per_atom": 42, "magnetic_order": "none"}, "notes_on_the_results": {"notes": ["Relaxing forms new Ni–Sn bonds of 2.62 Å in place of severed ones.", "It moves Sn atoms by up to 3.0 Å, so the values are of a face that has rearranged, and may no longer end as it was cut.", "Another cut of this face gives 0.71 J/m², as the mean of its two sides."]}, "run_times": {"this_property": ["The learned potential PET-OMat, first guess at the structure, which DFT may not use (9 atoms): 8 s on 4 vCPUs (AMD EPYC).", "The learned potential PET-OMat, screening and relaxations of candidate slabs, 3 runs (at most 112 atoms): from 33 s (1 face) to 4.9 min (14 faces) on 16 vCPUs (AMD EPYC), summing to 6.5 min.", "r²SCAN relaxation in a fixed cell, 5 runs (cell with vacuum): from 11 s (9 atoms, 81 k-points, 5 steps) to 5.7 min (54 atoms, 18 k-points, 8 steps) on 16 vCPUs, summing to 13 min.", "r²SCAN single point (9 atoms, 169 k-points, cell with vacuum): 37 s on 4 vCPUs (AMD EPYC).", "r²SCAN single point, 8 runs: from 24 s (9 atoms, 1,014 k-points) to 4.9 min (54 atoms, 39 k-points, cell with vacuum) on 16 vCPUs, summing to 13 min.", "Together these used 8.6 vCPU-hours.", "These runs were for 5 cuts of its faces together."]}}